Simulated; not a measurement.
{"formula": "Ca8IrPd2", "space_group": "Cm", "property": "electric field gradients and quadrupole couplings", "method": {"name": "r²SCAN", "program": "our DFT code", "known_error": "These runs use's own PAW data, which differ from the ground state's."}, "notes": ["The gradients are for atoms at rest. Vzz is the tensor's principal value of largest size. A coupling is the size of eQVzz/h, for the isotope's tabulated quadrupole moment Q (Stone, IAEA, INDC(NDS)-0833, 2021). A site's number counts its element's sites in the structure's order.", "Spin–orbit coupling is left out, which can move the gradients at and beside Ir. In our tests it moved some heavy elements' by next to nothing, and Bi's in Bi₂Se₃ by over half."], "caution": "Some of these results are doubtful; see the notes after them.", "structure": {"cell": {"a": 8.478, "b": 13.125, "c": 6.537, "beta": 112.89}, "sites": [["Ca", "2a", 0, 0, 0], ["Ca", "2a", 0.3122, 0, 0.6278], ["Ca", "4b", 0.1348, 0.3079, 0.7724], ["Ca", "4b", 0.3685, 0.3723, 0.3842], ["Ca", "4b", 0.4412, 0.1352, 0.1678], ["Ir", "2a", 0.6493, 0, 0.0146], ["Pd", "4b", 0.1897, 0.1872, 0.3663]], "relaxed_in": "r²SCAN", "starting_structure": "a calculated one from the Alexandria database"}, "values": {"sites": {"Ca1": {"Vzz_1e21_V_per_m2": -1.02, "asymmetry": 0.29, "isotope": "43Ca", "quadrupole_coupling_size_MHz": 1.01, "highest_NQR_line_MHz": 0.214}, "Ca2": {"Vzz_1e21_V_per_m2": 2.18, "asymmetry": 0.14, "isotope": "43Ca", "quadrupole_coupling_size_MHz": 2.15, "highest_NQR_line_MHz": 0.46}, "Ca3": {"Vzz_1e21_V_per_m2": -2.98, "asymmetry": 0.14, "isotope": "43Ca", "quadrupole_coupling_size_MHz": 2.94, "highest_NQR_line_MHz": 0.628}, "Ca4": {"Vzz_1e21_V_per_m2": 1.55, "asymmetry": 0.46, "isotope": "43Ca", "quadrupole_coupling_size_MHz": 1.53, "highest_NQR_line_MHz": 0.32}, "Ca5": {"Vzz_1e21_V_per_m2": -3.01, "asymmetry": 0.97, "isotope": "43Ca", "quadrupole_coupling_size_MHz": 2.97, "highest_NQR_line_MHz": 0.572}, "Ir": {"Vzz_1e21_V_per_m2": -6.46, "asymmetry": 0.11, "Vzz_axis": "at 70° to its shortest bond (to Ca)", "isotope": "191Ir", "quadrupole_coupling_size_MHz": 127, "highest_NQR_line_MHz": 63.8}, "Pd": {"Vzz_1e21_V_per_m2": -7.35, "asymmetry": 0.47, "isotope": "105Pd", "quadrupole_coupling_size_MHz": 117, "highest_NQR_line_MHz": 33.8}}}, "ground_state": {"method": "r²SCAN", "program": "our DFT code", "energy_above_hull_meV_per_atom": 72, "magnetic_order": "none"}, "notes_on_the_results": {"notes": ["By Löwdin's projections in our DFT code, Ir's d orbitals hold 8.42 electrons, and dxy + dx²−y² − (dxz + dyz)/2 − dz² is −0.01, with z along the axis of Vzz. These counts move charge from anions to cations, so they compare only between sites with like neighbours, and to about 0.03 electron. A positive imbalance makes Vzz more positive, but uneven p orbitals, which aren't counted, often outweigh it.", "The gradient at Pd is what is left of large parts that cancel. In our repeats of gradients over 0.3 × 10²¹ V/m² that passed our other checks, our DFT code's and VASP's sizes differed by over a quarter at 3 of 36 sites of Pd.", "The gradient at Ir is less sure than the known error says.", "At Ca1, Ca2, Ca3, Ca4, Ca5 and Pd, a coarser mesh of k-points may change the gradient by up to a quarter, or by 0.04 × 10²¹ V/m² where it is small.", "Where the asymmetry is near 1, Vzz's sign and axis say little."]}, "run_times": {"this_property": ["Our DFT code, r²SCAN single point with electric field gradients (11 atoms, 576 k-points): 4.4 min on 4 vCPUs (Intel Xeon).", "Our DFT code, r²SCAN single point with electric field gradients on a coarser k-mesh as a check (11 atoms, 270 k-points): 2.5 min on 4 vCPUs (Intel Xeon).", "Our DFT code, r²SCAN single point (11 atoms, 270 k-points): 27 s on 16 vCPUs (AMD EPYC).", "Together these used 35 vCPU-minutes."]}}